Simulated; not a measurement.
{"formula": "Y3InO6", "space_group": "R-3", "property": "point defect", "of": {"defect": "In vacancy", "site": ["In", "3b", 0, 0, 0.5]}, "method": {"name": "HSE06 supercell at one k-point, with the atoms held where r²SCAN left them after a search in PBEsol, and corrected for its size", "program": "VASP 6.6.1, with our DFT code for the band gap and the permittivities, and pydefect 0.10.1 for the correction", "known_error": "This sort of defect wasn't checked systematically, but donors' levels deeper than 0.1 eV were 0.3 eV from measured ones on average, and anion vacancies' 0.5 eV; it binds localised holes less deeply than our study in r²SCAN, by up to 2 eV in the widest gaps."}, "notes": ["At a charge of −1 or above, the vacancy's holes can bond the anions around it in many ways. So further starting structures brought those anions together, or moved one towards the empty site. The most promising new structures, if any, were also relaxed in r²SCAN, and count where it finds them clearly lower. A still lower one isn't ruled out.", "Only the nearest neighbours are listed, so longer bonds may be left out.", "The remaining notes are on the crystal's structure and ground state.", "The gap in r²SCAN is typically 20 to 30% too narrow, by our tests."], "caution": "Some of these results are doubtful; see the notes after them.", "values": {"host_band_gap_eV": 5.2, "stable_charges": null, "transition_levels": [{"charges": "+3/+1", "above_valence_band_eV": null, "below_conduction_band_eV": null}, {"charges": "+1/0", "above_valence_band_eV": null, "below_conduction_band_eV": null}, {"charges": "0/-2", "above_valence_band_eV": null, "below_conduction_band_eV": null}, {"charges": "-2/-3", "above_valence_band_eV": 1.63, "below_conduction_band_eV": 3.57}]}, "structure": {"cell": {"a": 9.52, "c": 11.063}, "sites": [["Y", "18f", 0.0407, 0.2665, 0.2065], ["In", "3a", 0, 0, 0], ["In", "3b", 0, 0, 0.5], ["O", "18f", 0.0267, 0.2136, 0.4028], ["O", "18f", 0.028, 0.1872, 0.8752]], "relaxed_in": "r²SCAN", "starting_structure": "a calculated one from the Alexandria database"}, "ground_state": {"method": "r²SCAN", "program": "our DFT code", "energy_above_hull_meV_per_atom": 9, "magnetic_order": "none"}, "notes_on_the_results": {"notes": ["Charges from +3 to −3 were calculated, in a supercell of 60 atoms whose images lie 9.5 Å apart. There, at one mean-value k-point, away from Γ, VASP relaxed 48 defect structures with PBEsol, and then, with r²SCAN, the best at each charge that the defect held. A relaxation stops, often at its first step in the second functional, once it is predicted to gain under 4 meV more in the first or 8 meV in the second, and that gain is counted. One that runs out of steps may have up to 50 meV left. The size correction (after Kumagai and Oba) uses a static permittivity of 10.5 to 12.1 by axis. Of two sites it is on the one that is lowest at a charge of −3, by 0.02 eV in PBEsol. Its other charges were started only there, and on another site its levels may differ.", "VASP then ran HSE06 on seven of the defect's structures and on the perfect cell, with the atoms held. Those are the states that were stable in r²SCAN or might become so. The valence-band top is the perfect cell's highest level, moved by r²SCAN's step from its k-point to the true top, and the gap of 5.2 eV is HSE06's by our DFT code.", "A hybrid can put a charge's structures and spins in another order than r²SCAN does, and tends to favour bonds between anions. So any other one that r²SCAN had relaxed was to be repeated too, if by r²SCAN's differences of energy it would come within 0.2 eV of being stable in HSE06, within 0.5 eV at a charge that HSE06 hadn't yet run, or within 0.8 eV where it has more such bonds than r²SCAN's choice. That added four runs, at a charge of +3, +1 and −1. For the charge of +3, a state with one more such bond and no unpaired electron lies 0.61 eV below the first one that HSE06 ran, and takes its place. r²SCAN had put it about as low as its own choice. Two further states at a charge of −1 were left out, since r²SCAN holds their carriers only loosely. One of them may be stable all the same.", "As the Fermi level rises through the gap, the defect's charge seems to go from +3 to +1, then 0, then −2, then −3. (+3/+1) isn't settled, and came out 0.67 eV above the valence-band top and 4.53 eV below the conduction-band bottom. It takes more than one electron at once, but a charge between may be stable, so a negative U isn't shown. (+1/0) isn't settled, and came out 1.03 eV above the valence-band top and 4.17 eV below the conduction-band bottom. (0/−2) isn't settled: at a charge of −1, a further hole may well be held like the one before it, but this method can't show by how much. Whatever that state's energy, the charges 0 and −2 cross 1.56 eV above the valence-band top and 3.64 eV below the conduction-band bottom. The charge of 0 may not be stable at all, since the state at a charge of −1 may lie lower. (−2/−3) lies 1.63 eV above the valence-band top and 3.57 eV below the conduction-band bottom.", "At a charge of −3, its 6 nearest O (at first 2.20 Å away) move about 0.3 Å outwards. At a charge of −2, with one unpaired electron and 75% of the atoms' spin on one O, its 6 nearest O (at first 2.20 Å away) move about 0.25 Å outwards. At a charge of 0, with one unpaired electron and 94% of the atoms' spin on two O, one O atom nearby moves 1.9 Å, and then has 1 O at 1.37 Å. At a charge of +1, one O atom nearby moves 1.6 Å towards the site, and then has 2 O at 1.47 Å. At a charge of +3, one O atom nearby moves 2.2 Å, and then has 1 O at 1.46 Å, while one other O atom moves 2.2 Å, and 5 atoms have between them formed 3 O–O bonds of 1.42 to 1.49 Å.", "At a charge of 0, HSE06 leaves a force of 1.9 eV/Å, net of any in the perfect cell, on an atom, so that state might gain up to some tenths of an eV by relaxing.", "The study in r²SCAN has these doubts, which the hybrid hasn't tested. With the Fermi level at the valence-band top, Y on In's site and a distant vacancy of Y together cost 1.1 eV less, so there this vacancy may turn into such a pair.", "HSE06 often makes so wide a gap too narrow, by a few tenths of an eV or, in the widest, by over 2 eV, so levels may lie further from one edge or both than is given, and one just inside the true gap may be missed.", "Separate calculations, on this crystal or similar ones, suggest that, at a charge of +3, +2, +1, 0, −1 or −2, the vacancy may have a lower structure than this search found, in which an atom of another element has left its own site for the empty one. So the values that this is estimated to change most aren't given, and others may be off by some tenths of an eV. The other values and notes are for the structures that were found, which may persist behind a barrier that wasn't calculated.", "The remaining notes are on the crystal's structure and ground state.", "Learned potentials relaxed some other structures of this formula and put them higher, and DFT didn't calculate them, so one may still be lower."]}, "run_times": {"this_property": ["Our DFT code, r²SCAN single point (20 atoms, 32 k-points): 5 s on 4 vCPUs (AMD EPYC 9R45).", "Our DFT code, HSE06 single point with band energies (20 atoms, 3×3×3 k-mesh, bands at 2 k-points): 82 s on 16 vCPUs (AMD EPYC).", "Our DFT code, r²SCAN single point with band energies (20 atoms, 81 k-points, bands at 4 k-points): 15 s on 4 vCPUs (Intel Xeon Platinum 8259CL).", "Our DFT code, r²SCAN DFPT Γ-point phonons, permittivity and Born charges with their ground state (20 atoms, 32 k-points, further k-points of its own for the field's response): 24 s on 16 vCPUs (AMD EPYC).", "pydefect, finite-size charge corrections, 69 runs: 2 to 3 s each on 4 vCPUs, summing to 2.5 min.", "Its runs, timed or not, include those on the perfect crystal, and the semilocal search for the defect's structures."]}}